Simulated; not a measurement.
{"title": "Selective deposition: RuO₄ [ruthenium tetroxide] on a layer of the inhibitor BuPO₃H₂ [butylphosphonic acid] on methylated amorphous SiO₂ (a model of SiOCH), with 2.8 Si–CH₃ and 1.4 OH per nm²", "layer": {"each_molecule_binds_by": "BuPO₃H₂ + OH* → PC₄H₁₀O₃* + H₂O", "molecules_in_the_full_cell": 1, "molecules_per_nm2": 0.7, "note": "The layer is taken as given here, whether or not it would form and last at a process's temperature."}, "notation": "A star marks what is bound to the surface, and an inhibitor's group is written as its formula in square brackets.", "series": [{"series": "Selective deposition: RuO₄ [ruthenium tetroxide] on a layer of BuPO₃H₂ [butylphosphonic acid] on each surface", "what_changes": "the surface"}, {"series": "Selective deposition: each precursor on a layer of BuPO₃H₂ [butylphosphonic acid] on methylated amorphous SiO₂ (a model of SiOCH), with 2.8 Si–CH₃ and 1.4 OH per nm²", "what_changes": "the precursor"}, {"series": "Selective deposition: RuO₄ [ruthenium tetroxide] on a layer of each inhibitor on methylated amorphous SiO₂ (a model of SiOCH), with 2.8 Si–CH₃ and 1.4 OH per nm²", "what_changes": "the inhibitor"}], "method": {"slab": "The slab was cut from a glass that the learned potential PET-MAD-S 1.6 quenched from the melt, and that r²SCAN+rVV10 relaxed to zero stress. Its lower part is held, and the cut bonds there are capped with H or OH. That potential chose which silanols to condense, and CH₃ then took the place of four of the six OH that were left. One OH lies in the open, and the other is sheltered, on a Si that also bears a CH₃. r²SCAN+rVV10 relaxed that, and found none of a learned potential's annealed forms lower. Learned potentials proposed the layer's packing. For this record DFT relaxed all but the 34 held atoms of the slab's 125 (Si₂₉PC₈H₂₉O₅₈), in a periodic cell of 12.05 by 12.04 Å at 91° (1.45 nm²) that is 27.5 Å high.", "dft": "Plane-wave PAW DFT, with a cutoff of 540 eV (around which the plane waves fade out), the Γ point alone, Gaussian smearing of 0.01 eV and a dipole correction. Each gas is one molecule in a box, at the same cutoff. Structures were converged on r²SCAN+rVV10's own forces, to 0.05 eV/Å, or at worst 0.1, unless a doubt says otherwise, by our optimiser, in which a learned potential only chooses the next point. Each energy is then a single point with a search for lower electronic states, magnetic ones included. The values in HSE06-D3(BJ), optB88-vdW, rev-vdW-DF2 and ωB97M-V are such single points on r²SCAN+rVV10's structures, and not those methods' own minima or saddles.", "search": "The structures were proposed by the potential PET-MAD (PET-MAD-S 1.6, learned from r²SCAN without spin), with D3(BJ) added. For binding, the whole precursor was dropped on the layer from up to 32 starts, and the lowest were briefly annealed with the layer. A reaction's own start counts as bound too, unless the potential's way in to it has a hump that would hinder it. A lower start behind such a hump is noted, or listed as a reaction if it binds by over 1.8 eV. Each search's energies count from the lowest, in DFT, of a few forms of the layer alone, among them any lower one that it had itself made. These reactions were searched, unless a note says otherwise: the sort that is fastest on the clean face and up to two others, at the roomiest places that the layer leaves, and the likeliest of a few sorts of attack on the inhibitor. For each, the precursor was lowered into the layer from up to 32 starts, held with its bonds half made, and annealed. The lowest structures were climbed to saddles, or scanned along those bonds. Where the top was low, the precursor was also drawn back out by stages, to look for a higher point on its way in. DFT then converged the best path's top and its products, but didn't follow the path between them. A saddle has a negative curvature in DFT along the reacting bonds, and may have soft unstable motions besides. Where none was reached, the top is a structure that springs held, without the springs' energy, which can lie above or below the true saddle. Where the way in has a top too, the values are for the one whose free energy at 500 K is estimated to be higher, and each rate takes whichever is higher by its own method and temperature. A second learned potential also annealed some of the best structures, and its structure is used where DFT found that clearly lower. A lower pose or path, or another reaction altogether, may exist.", "states": "All of these are r²SCAN+rVV10's, unless a key names another method. An atom's number is its place in the cell, and a bonded neighbour is any atom within about 1.3 times the sum of the covalent radii, which at a saddle can be a mere contact. Energies count from the surface before the step, with any arriving gas far away. Atoms' moments are Hirshfeld's. A slab's gap and edges are those of the whole thin slab at its k-points, surface states and underside included, so they aren't the material's own. The dipole is the whole cell's, and is positive where its positive end is on top. The room above a site is the mean distance to the inhibitors' nearest heavy atom from points 1.5, 3 and 4.5 Å above it, each counted up to 6 Å. Positions are those of the precursor and the atoms that hold it, with the vacuum along +z.", "rates": "Rates are by transition-state theory, from each named method's energies on r²SCAN+rVV10's structures, with a value for each temperature. The spread is the range of the methods' logarithms. rev-vdW-DF2 and optB88-vdW are close kin, so their agreement shows little. Gases are ideal, with their translation, rigid rotation, symmetry number and spin. Calculated vibrations are r²SCAN+rVV10's harmonic ones, of the whole molecule and of the surface's light atoms that it engages. A small imaginary one counts as real, and any under 50 cm⁻¹ is raised to that. Vibrations from the clean face are r²SCAN+rVV10's harmonic ones for the same sort of state without the inhibitor, so they leave out any entropy that crowding takes. Estimated vibrations come from a rule of ours, which turns a gas's rigid motions into soft vibrations and is fitted to calculated ones, so their prefactors are only typical ones. On 919 calculated states, most of them outside that fit, it misses the free energy's thermal part by 12% on average (about 13-fold in a rate at 280 °C), and by far more with bulky ligands, so it's shifted to match a like calculated state where there is one. Every site is taken to cover 0.2 nm², to match the calculated one, to ignore its neighbours and to trap each molecule that strikes it while it's empty. Desorption follows from that by detailed balance. “At once” marks a constant over kT/h, about 10¹³ s⁻¹, where this theory fails and no spread is given. A reaction's rate is how fast an unreacted site is converted for good, if that were its only reaction. A product can fall back until its by-product leaves, or until a further step uses it up, which is assumed to take a second. Only the time that a site spends unreacted is counted, so a rate can exceed that step's. The rate includes the wait for a molecule, so it can't exceed the collisions, and methods that all reach that limit may still differ on the barrier. Tunnelling, other conformers and a weakly bound molecule's free gliding are left out, so the spread isn't the whole error. These are single steps on an ideal face, and not rates of growth."}, "known_errors": ["This method's transition states missed our check against measurements: r²SCAN+rVV10 put 18 of 19, mostly of small molecules on silicon and metals, lower against the gas than experiments do, and was off by 0.38 eV on average (76% of their mean size, or 3.7 decades in a rate at 250 °C), and rev-vdW-DF2 by 0.30 eV (59%). A second check judged r²SCAN+rVV10's mean errors by pass marks that we fixed beforehand. Its measurements are mostly of small molecules, and its desorptions mostly of weakly bound ones, near 200 K. The 55 free-energy barriers to desorption from metals were 22% off, mostly too high, which passes, but is no better than guessing one value for all (rev-vdW-DF2 was 30% off, mostly too low, and misses). Without Au and Ag r²SCAN+rVV10's error is 32%, which would miss. The 31 on bare oxides and graphite were 18% off, which passes (rev-vdW-DF2 was 29% off, and misses). The 20 prefactors of desorption were 1.5 decades off, mostly too high, which only just passes, but is no better than guessing one value for all. The 16 free-energy barriers to a first reaction on metals were 26% off, mostly too low, which misses (rev-vdW-DF2 was 26% off, mostly too low, and misses). The 14 free-energy barriers to a layer's decomposition on metals were 51% off, mostly too high, which misses, and is no better than guessing one value for all (rev-vdW-DF2 was 50% off, and misses). The worst was four times too high, in a perfect layer that left its fragments no free site, and 3 more layers gave no value. The 10 chances that a precursor reacts at a collision were 4.2 decades off, too high in 8, which misses, and is no better than guessing one value for all (rev-vdW-DF2 was 4.0 decades off, too high in 8, and misses). About half of those references are our estimates from the dose that saturates a face, whereas the calculation is for its best site. The 12 chances that H₂ or CH₄ reacts at a collision with a metal were 1.6 decades off, too high in 12, which passes (rev-vdW-DF2 was 1.0 decades off, too high in 10, and passes). The 43 full layers' densities were 27% off, which misses. On metals the outcome was right for 42 of 43 molecules that react on heating, and 18 of 27 that leave whole, which misses. Another 5 of its slowest cases hadn't ended. No rate was checked for a precursor of Mo, Ru or Hf, on a native oxide, or for any precursor on a layer.", "The layer is one packing in a small periodic cell, on an ideal slab, and a missing molecule repeats in every cell. A real layer has a range of gaps, and boundaries and dirt, and can spread aside to make room. A co-reactant can also change it, as by hydrolysing a silane's remaining ligands. So these numbers don't say whether a real film grows. No barrier in a layer has been checked against a measurement.", "Forty cases on layers were searched again, from another seed and with twice the effort. In r²SCAN+rVV10, 76 bound states moved by 0.06 eV on average (5% of the binding), and three were lower by 0.2 to 0.9 eV. 126 reactions' tops moved by 0.15 eV (13% of their mean distance from the gas's level): 12 were lower by 0.2 to 1.3 eV, and 14 higher by 0.2 to 1.0. So the fastest rate at 250 °C moved over a hundredfold on 17 of 75 faces. Both searches share their potentials and their rules for sites, and can miss the same path.", "Outside the rates, energies are electronic ones, extrapolated to no smearing, with no zero-point, thermal or entropy terms and no spin–orbit coupling. They hold for this slab and coverage, and the slab's size wasn't varied for this case.", "These are calculated steps on ideal slabs, and no forecast of whether or where a film grows, even where the methods agree. A rule that we built on such steps called 22 of 50 published cases of selective deposition rightly (44%), where always saying “no selectivity” gets 25.", "The SiOCH slab may not be in its lowest form. "], "doubts": ["This is one patch of 1.5 nm² of one glass, whose sites differ from each other and from other patches'. It has strained small rings, and hollows about 5 Å deep. Its methyls are all on top, where a real low-k film also has them inside, and often pores."], "on_the_full_layer": {"the_layer_alone": {"room_above_the_roomiest_site_Å": 5.7, "gap_eV": {"r²SCAN+rVV10": 5.95, "HSE06-D3(BJ)": 6.91}, "band_edges_from_the_vacuum_eV": {"r²SCAN+rVV10": {"highest_filled": -7.03, "lowest_empty": -1.08}, "HSE06-D3(BJ)": {"highest_filled": -7.78, "lowest_empty": -0.87}}, "dipole_e_Å": 0.14}, "binding": {"value": {"quantity": "adsorption energy of the whole precursor, which is negative where it binds", "eV": {"r²SCAN+rVV10": -0.43, "HSE06-D3(BJ)": -0.48, "optB88-vdW": -0.48, "rev-vdW-DF2": -0.32, "ωB97M-V": -0.4}, "agreement": "The slab's 5 methods with dispersion agree on the sign, and span 0.16 eV, or 37% of r²SCAN+rVV10's value."}, "held_by": "hydrogen bonding of its O to an inhibitor's H", "shortest_distances_Å": {"its O to an inhibitor's H": 2.05}, "height_of_its_Ru_above_the_undisturbed_layer's_highest_heavy_atom_Å": 0.1, "bader_charge_of_the_bound_molecule_e": -0.03}, "reactions": [{"sort": "addition of the face's C–H to two of its oxo ligands", "equation": "C–H* + RuO₄ → C–(RuO₄·H)*", "outcome": "DFT converged a saddle, which in the learned potential leads from the whole precursor to the products. On the way in between the inhibitors, the potential found no hump that lay above both its own top of the reaction and a level 1.1 eV under the gas.", "values": [{"quantity": "energy of the saddle, from the layer and the gas apart", "eV": {"r²SCAN+rVV10": 0.9, "HSE06-D3(BJ)": 0.78, "optB88-vdW": 0.79, "rev-vdW-DF2": 0.88, "ωB97M-V": 0.94}, "agreement": "The slab's 5 methods with dispersion agree on the sign, and span 0.16 eV, or 18% of r²SCAN+rVV10's value."}, {"quantity": "barrier, from the bound precursor to the saddle", "eV": {"r²SCAN+rVV10": 1.33, "HSE06-D3(BJ)": 1.26, "optB88-vdW": 1.27, "rev-vdW-DF2": 1.2, "ωB97M-V": 1.34}, "agreement": "The slab's 5 methods with dispersion span 0.14 eV, or 11% of r²SCAN+rVV10's value."}, {"quantity": "that top less the same reaction's on the clean face, each from its own reactants apart, in its own cell and at its own best site, which needn't be the same one", "eV": {"r²SCAN+rVV10": 0.12, "HSE06-D3(BJ)": 0.18, "optB88-vdW": 0.11, "rev-vdW-DF2": 0.06, "ωB97M-V": 0.15}, "agreement": "The slab's 5 methods with dispersion agree on the sign, and span 0.12 eV, or 100% of r²SCAN+rVV10's value."}, {"quantity": "reaction energy with all the products on the surface, from the layer and the gas apart", "eV": {"r²SCAN+rVV10": -0.91, "HSE06-D3(BJ)": -1.73, "optB88-vdW": -0.81, "rev-vdW-DF2": -0.67, "ωB97M-V": -2.12}, "agreement": "The slab's 5 methods with dispersion agree on the sign, and span 1.45 eV, or 159% of r²SCAN+rVV10's value."}], "notes": ["In ωB97M-V the atoms' moments differ much from r²SCAN+rVV10's in the reaction's top."], "states": [{"state": "the reaction's top", "energy_eV": 0.9, "lengths_Å": {"H101–O129": 1.17, "O127–C98": 2.31, "C98–H101": 1.41}, "height_of_its_Ru_above_the_undisturbed_layer's_highest_heavy_atom_Å": 0.7, "bonded_neighbours_Å": {"C98": "H99 1.08, H100 1.09, Si69 1.85", "H101": "O129 1.17", "O127": "Ru126 1.72", "O129": "H101 1.17, Ru126 1.79"}, "bader_charges_e": {"C98": -0.86, "H101": 0.42, "O127": -0.61, "O129": -0.84}, "gap_eV": {"r²SCAN+rVV10": 1.69, "HSE06-D3(BJ)": 2.86}, "dipole_e_Å": -0.25}, {"state": "the products on the surface", "energy_eV": -0.91, "lengths_Å": {"H101–O129": 0.97, "O127–C98": 1.44, "C98–H101": 2.4}, "height_of_its_Ru_above_the_undisturbed_layer's_highest_heavy_atom_Å": 0.3, "bonded_neighbours_Å": {"C98": "H100 1.09, H99 1.09, O127 1.44, Si69 1.88", "H101": "O129 0.97", "O127": "C98 1.44, Ru126 1.86", "O129": "H101 0.97, Ru126 1.90"}, "bader_charges_e": {"C98": -0.26, "H101": 0.59, "O127": -0.92, "O129": -1.04}, "gap_eV": {"r²SCAN+rVV10": 1.59, "HSE06-D3(BJ)": 2.96}, "dipole_e_Å": -0.45}]}, {"sort": "an attack at a C–H bond of the inhibitor's, whose carbon is bonded to C", "equation": "[C₄H₉O₃P]H* + RuO₄ → [C₄H₉O₃P]ORuO₂(OH)*", "outcome": "DFT converged a saddle, which in the learned potential leads from the whole precursor to the products. On the way in between the inhibitors, the potential found no hump that lay above both its own top of the reaction and a level 1.1 eV under the gas.", "values": [{"quantity": "energy of the saddle, from the layer and the gas apart", "eV": {"r²SCAN+rVV10": 0.62, "HSE06-D3(BJ)": 0.58, "optB88-vdW": 0.57, "rev-vdW-DF2": 0.65, "ωB97M-V": 0.73}, "agreement": "The slab's 5 methods with dispersion agree on the sign, and span 0.16 eV, or 26% of r²SCAN+rVV10's value."}, {"quantity": "barrier, from the bound precursor to the saddle", "eV": {"r²SCAN+rVV10": 1.05, "HSE06-D3(BJ)": 1.05, "optB88-vdW": 1.06, "rev-vdW-DF2": 0.97, "ωB97M-V": 1.13}, "agreement": "The slab's 5 methods with dispersion span 0.16 eV, or 15% of r²SCAN+rVV10's value."}, {"quantity": "reaction energy with all the products on the surface, from the layer and the gas apart", "eV": {"r²SCAN+rVV10": -1.52, "HSE06-D3(BJ)": -2.26, "optB88-vdW": -1.3, "rev-vdW-DF2": -1.17, "ωB97M-V": -2.71}, "agreement": "The slab's 5 methods with dispersion agree on the sign, and span 1.54 eV, or 101% of r²SCAN+rVV10's value."}], "notes": ["In ωB97M-V the atoms' moments differ much from r²SCAN+rVV10's in the reaction's top."], "states": [{"state": "the reaction's top", "energy_eV": 0.62, "lengths_Å": {"H119–O127": 1.19, "C109–O128": 2.51, "C109–H119": 1.39}, "height_of_its_Ru_above_the_undisturbed_layer's_highest_heavy_atom_Å": 1.1, "bonded_neighbours_Å": {"C109": "H120 1.10, H119 1.39, C108 1.49, C110 1.50", "H119": "O127 1.19, C109 1.39", "O127": "H119 1.19, Ru126 1.77", "O128": "Ru126 1.73"}, "bader_charges_e": {"C109": -0.09, "H119": 0.37, "O127": -0.75, "O128": -0.67}, "gap_eV": {"r²SCAN+rVV10": 1.66, "HSE06-D3(BJ)": 2.64}, "dipole_e_Å": -0.29}, {"state": "the products on the surface", "energy_eV": -1.52, "lengths_Å": {"H119–O127": 0.98, "C109–O128": 1.44, "C109–H119": 2.66}, "height_of_its_Ru_above_the_undisturbed_layer's_highest_heavy_atom_Å": 0.7, "bonded_neighbours_Å": {"C109": "H120 1.09, O128 1.44, C108 1.52, C110 1.53", "H119": "O127 0.98", "O127": "H119 0.98, Ru126 1.87", "O128": "C109 1.44, Ru126 1.87"}, "bader_charges_e": {"C109": 0.5, "H119": 0.6, "O127": -0.98, "O128": -0.95}, "gap_eV": {"r²SCAN+rVV10": 1.47, "HSE06-D3(BJ)": 2.93}, "dipole_e_Å": -0.39}], "positions_Å": {"the reaction's top": "C108 15.47 3.02 15.73; C109 14.78 1.82 16.28; C110 13.61 2.07 17.20; H119 15.46 0.75 16.85; H120 14.57 1.08 15.50; Ru126 16.92 0.41 18.62; O127 15.81 -0.24 17.41; O128 16.54 2.00 18.06; O129 16.33 0.18 20.18; O130 18.53 0.02 18.28"}}], "not_searched": ["The clean face's reaction O–H* + RuO₄ → O–RuO₃(OH)* wasn't searched here."], "rates": {"celsius": [150, 250, 350], "gas_pressure_Pa": 10, "log10_collisions_with_a_site_per_second": [4.3, 4.3, 4.2], "the_whole_molecule": {"vibrations": "estimated", "entropy_of_adsorption_J_per_mol_K_at_250_C_and_1_bar": -141, "desorption": {"log10_prefactor_per_second_at_250_C": 15.4, "arrhenius_activation_energy_eV_at_250_C": {"r²SCAN+rVV10": 0.31, "optB88-vdW": 0.37, "HSE06-D3(BJ)": 0.36, "ωB97M-V": 0.29}, "log10_rate_constant_per_second": {"r²SCAN+rVV10": [11.6, 12.4, 12.8], "rev-vdW-DF2": [12.9, "at once", "at once"], "optB88-vdW": [11.0, 11.8, 12.4], "HSE06-D3(BJ)": [11.1, 11.9, 12.4], "ωB97M-V": [12.0, 12.6, 13.1], "spread": [1.9, null, null]}}, "log10_share_of_sites_taken_if_it_did_not_react": {"r²SCAN+rVV10": [-7.3, -8.1, -8.6], "rev-vdW-DF2": [-8.6, -9.2, -9.5], "optB88-vdW": [-6.7, -7.6, -8.2], "HSE06-D3(BJ)": [-6.8, -7.7, -8.2], "ωB97M-V": [-7.7, -8.4, -8.9], "spread": [1.9, 1.6, 1.3]}}, "reactions": [{"equation": "C–H* + RuO₄ → C–(RuO₄·H)*", "vibrations": "calculated and from the clean face and estimated", "over_its_transition_state_from_the_bound_molecule": {"log10_prefactor_per_second_at_250_C": 11.9, "log10_rate_constant_per_second": {"r²SCAN+rVV10": [-2.3, 0.4, 2.3], "rev-vdW-DF2": [-0.8, 1.6, 3.3], "optB88-vdW": [-1.6, 0.9, 2.7], "HSE06-D3(BJ)": [-1.4, 1.1, 2.8], "ωB97M-V": [-2.5, 0.3, 2.1], "spread": [1.7, 1.3, 1.2]}}, "log10_rate_per_site_per_second_if_it_were_the_only_reaction": {"r²SCAN+rVV10": [-9.6, -7.7, -6.7], "rev-vdW-DF2": [-9.4, -7.9, -8.4], "optB88-vdW": [-8.3, -6.8, -7.2], "HSE06-D3(BJ)": [-8.2, -6.5, -5.4], "ωB97M-V": [-10.1, -8.1, -6.7], "spread": [1.9, 1.6, 3.0]}}, {"equation": "[C₄H₉O₃P]H* + RuO₄ → [C₄H₉O₃P]ORuO₂(OH)*, where the inhibitor's group is in square brackets", "vibrations": "calculated and estimated", "over_its_transition_state_from_the_bound_molecule": {"log10_prefactor_per_second_at_250_C": 12.4, "arrhenius_activation_energy_eV_at_250_C": {"r²SCAN+rVV10": 0.9, "rev-vdW-DF2": 0.83, "optB88-vdW": 0.92, "HSE06-D3(BJ)": 0.91, "ωB97M-V": 0.99}, "log10_rate_constant_per_second": {"r²SCAN+rVV10": [1.6, 3.7, 5.1], "rev-vdW-DF2": [2.6, 4.4, 5.7], "optB88-vdW": [1.5, 3.6, 5.0], "HSE06-D3(BJ)": [1.6, 3.6, 5.0], "ωB97M-V": [0.6, 2.9, 4.4], "spread": [2.0, 1.5, 1.3]}}, "log10_reverse_rate_constant_per_second": {"r²SCAN+rVV10": [-9.5, -5.1, -2.0], "rev-vdW-DF2": [-5.8, -2.0, 0.5], "optB88-vdW": [-6.4, -2.6, 0.1], "HSE06-D3(BJ)": [-17.8, -11.8, -7.7], "ωB97M-V": [-25.1, -17.6, -12.6], "spread": [19.3, 15.6, 13.1]}, "log10_chance_that_a_colliding_molecule_reacts_before_it_leaves": {"r²SCAN+rVV10": [-10.0, -8.7, -7.8], "rev-vdW-DF2": [-10.4, -9.0, -8.7], "optB88-vdW": [-9.5, -8.3, -7.7], "HSE06-D3(BJ)": [-9.5, -8.3, -7.4], "ωB97M-V": [-11.3, -9.8, -8.7], "spread": [1.8, 1.5, 1.3]}, "log10_rate_per_site_per_second_if_it_were_the_only_reaction": {"r²SCAN+rVV10": [-5.7, -4.4, -3.6], "rev-vdW-DF2": [-6.1, -4.7, -4.4], "optB88-vdW": [-5.2, -4.0, -3.5], "HSE06-D3(BJ)": [-5.2, -4.0, -3.2], "ωB97M-V": [-7.0, -5.5, -4.4], "spread": [1.8, 1.5, 1.2]}}]}}, "run_times": ["annealing of the layer with the learned potential PET-MAD and D3(BJ) (125 atoms): 467 s on 16 vCPUs (AMD EPYC).", "search for the precursor's poses on the layer with the learned potential PET-MAD and D3(BJ) (130 atoms): 788 s on 16 vCPUs (AMD EPYC).", "search for the precursor's reaction in the layer with the learned potential PET-MAD and D3(BJ), 2 runs (130 atoms): 1,888 to 2,665 s each on 16 vCPUs (AMD EPYC, Intel Xeon).", "r²SCAN+rVV10 relaxation of a molecule in the DFT code, with the learned potential PET-MAD choosing the steps (5 atoms): 27 s on 8 vCPUs (AMD EPYC).", "r²SCAN+rVV10 single point of a molecule in the DFT code, with a search for lower electronic states (5 atoms): 35 s on 8 vCPUs (AMD EPYC).", "r²SCAN+rVV10 relaxation, with the learned potential PET-MAD choosing the steps, 7 runs (125 to 130 atoms): 25 to 129 s each on 16 vCPUs (AMD EPYC, Intel Xeon).", "anneals by molecular dynamics, and relaxations with a learned potential, and not DFT, 3 runs (130 atoms): 109 to 166 s each on one shared H100.", "r²SCAN+rVV10 single point, with a search for lower electronic states, 6 runs (125 to 130 atoms): 64 to 218 s each on 16 vCPUs (AMD EPYC).", "r²SCAN+rVV10 search for a saddle in the DFT code, with the learned potential PET-MAD choosing the steps, 3 runs (130 atoms): 125 to 201 s each on 16 vCPUs (AMD EPYC).", "rev-vdW-DF2 single point, with a search for lower electronic states (125 atoms): 55 s on 16 vCPUs (AMD EPYC).", "optB88-vdW single point, with a search for lower electronic states (125 atoms): 50 s on 16 vCPUs (AMD EPYC).", "HSE06-D3(BJ) single point, with a search for lower electronic states (125 atoms): 15 s on one H100.", "ωB97M-V single point, with a search for lower electronic states (125 atoms): 29 s on one H200.", "rev-vdW-DF2 single point of a molecule in the DFT code, with a search for lower electronic states (5 atoms): 14 s on 8 vCPUs (AMD EPYC).", "optB88-vdW single point of a molecule in the DFT code, with a search for lower electronic states (5 atoms): 13 s on 8 vCPUs (AMD EPYC).", "HSE06-D3(BJ) single point of a molecule in the DFT code, with a search for lower electronic states (5 atoms): 16 s on 8 vCPUs (AMD EPYC).", "ωB97M-V single point of a molecule in the DFT code, with a search for lower electronic states (5 atoms): 36 s on 8 vCPUs (AMD EPYC).", "rev-vdW-DF2 single points on 5 structures in the DFT code, with a search for lower electronic states (130 atoms): 459 s on 16 vCPUs (AMD EPYC).", "optB88-vdW single points on 5 structures in the DFT code, with a search for lower electronic states (130 atoms): 421 s on 16 vCPUs (AMD EPYC).", "HSE06-D3(BJ) single points on 5 structures in the DFT code, with a search for lower electronic states (130 atoms): 120 s on one H200.", "ωB97M-V single points on 5 structures in the DFT code, with a search for lower electronic states (130 atoms): 230 s on one H200.", "r²SCAN+rVV10 force constants by finite differences in the DFT code, 4 runs (125 to 130 atoms): 221 to 920 s each on 16 vCPUs (AMD EPYC).", "r²SCAN+rVV10 force constants by finite differences in the DFT code (5 atoms): 96 s on 8 vCPUs (AMD EPYC)."]}